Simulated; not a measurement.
{"formula": "In8As7P", "space_group": "F-43m", "property": "Raman spectrum", "method": {"name": "harmonic modes at Γ, from force constants by displacements in r²SCAN+rVV10, and Born charges and Raman tensors by perturbation theory in r²SCAN, with Placzek's formula for a powder's areas at 532 nm and 300 K, off resonance", "program": "The DFT code, with our own scripts for the modes, their symmetries and their areas", "known_error": "In our tests on 40 insulators, half of 110 measured Raman lines were met within 1.4%, and nine in ten within 7%."}, "notes": ["Strongest means of largest area. Widths aren't calculated, and a narrow line may stand taller.", "Only a few kinds of bond are examined in naming a mode's motion, so it may also stretch others."], "caution": "Some of these results are doubtful; see the notes after them.", "values": {"lines_allowed_by_symmetry": 14, "strongest_line_cm-1": null, "strongest_line_percent_of_area": null, "strongest_line_efficiency_1e-9_per_cm_per_sr": null, "total_efficiency_1e-9_per_cm_per_sr": null, "lines": [{"frequency_cm-1": 43, "symmetry": "E", "area_percent_of_strongest": null, "kinetic_energy_and_motion": "In 64%, As 36%"}, {"frequency_cm-1": 43, "symmetry": "T2", "area_percent_of_strongest": null, "kinetic_energy_and_motion": "In 68%, As 29%"}, {"frequency_cm-1": 55, "symmetry": "T2", "area_percent_of_strongest": null, "kinetic_energy_and_motion": "In 76%, As 19%"}, {"frequency_cm-1": 153, "symmetry": "A1", "area_percent_of_strongest": null, "kinetic_energy_and_motion": "In 86%"}, {"frequency_cm-1": 155, "symmetry": "T2", "area_percent_of_strongest": null, "kinetic_energy_and_motion": "In 89%"}, {"frequency_cm-1": 171, "symmetry": "A1", "area_percent_of_strongest": null, "kinetic_energy_and_motion": "In 100%"}, {"frequency_cm-1": 171, "symmetry": "E", "area_percent_of_strongest": null, "kinetic_energy_and_motion": "In 100%"}, {"frequency_cm-1": 203, "symmetry": "T2", "area_percent_of_strongest": null, "kinetic_energy_and_motion": "As 96%; stretches In–As"}, {"frequency_cm-1": 209, "symmetry": "A1", "area_percent_of_strongest": null, "kinetic_energy_and_motion": "As 85%; stretches In–As"}, {"frequency_cm-1": 211, "symmetry": "T2", "area_percent_of_strongest": null, "kinetic_energy_and_motion": "As 79%, In 21%; stretches In–As"}, {"frequency_cm-1": 215, "symmetry": "E", "area_percent_of_strongest": null, "kinetic_energy_and_motion": "As 64%, In 36%; stretches In–As"}, {"frequency_cm-1": 216, "symmetry": "T2", "area_percent_of_strongest": null, "kinetic_energy_and_motion": "As 64%, In 36%; stretches In–As"}, {"frequency_cm-1": 217, "symmetry": "T2", "area_percent_of_strongest": null, "kinetic_energy_and_motion": "As 67%, In 33%; stretches In–As"}, {"frequency_cm-1": 299, "symmetry": "T2", "area_percent_of_strongest": null, "kinetic_energy_and_motion": "P 89%; stretches In–P"}], "optical_modes_by_where_symmetry_allows_them": {"Raman": "3A1 + 3E", "Raman and infrared": "8T2", "neither Raman nor infrared": "4T1"}, "mean_electronic_permittivity": null}, "structure": {"cell": {"a": 12.114}, "sites": [["In", "16e", 0.1251, 0.1251, 0.1251], ["In", "16e", 0.6228, 0.6228, 0.6228], ["As", "4a", 0, 0, 0], ["As", "24g", 0.5004, 0.25, 0.25], ["P", "4b", 0.5, 0.5, 0.5]], "relaxed_in": "r²SCAN+rVV10", "starting_structure": "an ordered model of a disordered alloy, made by putting other elements into a structure from the Materials Project or the Crystallography Open Database and relaxing it with the learned potential PET-OMat"}, "ground_state": {"method": "r²SCAN+rVV10", "program": "dft", "energy_above_hull_meV_per_atom": 2, "magnetic_order": "none"}, "notes_on_the_results": {"notes": ["In r²SCAN+rVV10 the crystal has almost no gap, so any laser would be in resonance.", "In r²SCAN+rVV10 the least direct gap is only 0.23 eV, under our limit of 0.3 eV, below which the response to a field may not be converged.", "In r²SCAN+rVV10 the least direct gap is only 0.23 eV, under our limit of 0.7 eV, below which a response of third order depends strongly on the gap, and may not be converged. So the lines' areas, the permittivity and any longitudinal frequency are unsettled, and nothing that rests on them counts as a value.", "Its lines under 50 cm⁻¹ aren't counted among the strongest, in the shares or in the efficiencies. They lie close to the laser's own line, and their areas go nearly as the inverse square of an unsure frequency. As calculated, and in percent of the strongest line above 50 cm⁻¹, those areas are under 1 at 43 and under 1 at 43 cm⁻¹.", "By the unsettled areas, the line of largest area above 50 cm⁻¹, at 216 cm⁻¹ and of symmetry T2, has an efficiency of 30905 × 10⁻⁹ per cm and steradian, and 61% of the area of all the transverse lines above 50 cm⁻¹. Together, they have 50356 × 10⁻⁹ per cm and steradian.", "With a least direct gap of only 0.23 eV in r²SCAN+rVV10, the Raman strengths are rough, and in our test a gap of 1.2 eV gave ZnO the wrong strongest line. They grow fast as a gap narrows, so any error in the gap shows in them, and a laser of 2.33 eV that is near the real gap, or above it, gives other strengths, by resonance.", "Polar modes are given at their transverse frequencies, with only the Raman area that is scattered within about 15 cm⁻¹ of those. Their longitudinal and oblique waves scatter at other frequencies, up to 305 cm⁻¹, and are left out of the lines, the total and the shares.", "A separate calculation of its harmonic spectrum, by frozen waves, found no imaginary mode at its own wavevectors.", "The remaining notes are on the crystal's structure and ground state.", "In r²SCAN+rVV10, a gap as narrow as this crystal's is often half the real one, or less."]}, "run_times": {"this_property": ["r²SCAN+rVV10 finite-difference Γ-point phonons with their ground state, 2 runs (16 atoms): 2.5 min (5×5×5 k-mesh) and 6.6 min (7×7×7 k-mesh) on 16 vCPUs (AMD EPYC).", "r²SCAN DFPT permittivity and Born charges with their ground state (16 atoms, 5×5×5 k-mesh, further k-points of its own for the field's response): 91 s on 16 vCPUs (AMD EPYC).", "r²SCAN DFPT Raman tensors and χ⁽²⁾ with their ground state (16 atoms, 3×3×3 k-mesh, 5×5×5 k-mesh for the density and further k-points of its own for the field's response): 15 min on 16 vCPUs (AMD EPYC).", "Together these used 6.9 vCPU-hours."]}}